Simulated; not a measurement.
{"formula": "HgAl2S4", "space_group": "I-4", "property": "effective masses", "method": {"name": "r²SCAN without spin–orbit coupling or phonons, as the bare bands' conductivity masses, averaged over each edge's carriers at 300 K", "program": "The DFT code and BoltzTraP2 26.3.1", "known_error": "In our tests against HSE06 with spin–orbit coupling, r²SCAN's mean masses were 8% off for the electrons of 12 semiconductors and 13% off for the holes of nine, which were mostly too light."}, "notes": ["A carrier's mass is the harmonic mean over directions.", "The distance to the next band is the least at one k-point, among the states within 0.1 eV of the edge.", "Coordinates of k are in the reciprocal axes of the conventional cell.", "The remaining notes are on the crystal's structure and ground state.", "The gap in r²SCAN is typically 20 to 30% too narrow, by our tests."], "structure": {"cell": {"a": 5.581, "c": 10.233}, "sites": [["Hg", "2a", 0, 0, 0], ["Al", "2b", 0, 0, 0.5], ["Al", "2c", 0, 0.5, 0.25], ["S", "8g", 0.2331, 0.2199, 0.6352]], "relaxed_in": "r²SCAN", "starting_structure": "a measured one from the Crystallography Open Database"}, "values": {"electron_mass_mₑ": 0.29, "electron_masses_by_direction_mₑ": {"in the ab plane": 0.25, "along c": 0.43}, "electron_density_of_states_mass_mₑ": 0.29, "effective_density_of_conduction_states_at_300_K_per_cm3": 4e+18, "conduction_bottom_at": "Γ", "distance_to_the_next_conduction_band_eV": 1.47, "hole_mass_mₑ": 2.3, "hole_masses_by_direction_mₑ": {"in the ab plane": 2.3, "along c": 2.4}, "hole_density_of_states_mass_mₑ": 6.7, "effective_density_of_valence_states_at_300_K_per_cm3": 4.3e+20, "valence_top_at": "near k = (0.1, 0.56, 0)", "distance_to_the_next_valence_band_eV": 0.16}, "ground_state": {"method": "r²SCAN", "program": "dft", "energy_above_hull_meV_per_atom": 0, "magnetic_order": "none"}, "notes_on_the_results": {"notes": ["The remaining notes are on the crystal's structure and ground state.", "An estimate puts this formula's other structure higher. It rests on a stored DFT result in the DFT code's r²SCAN+rVV10, shifted by a fit to the scale of the DFT code's r²SCAN. Only the shift depends on a structure that a learned potential relaxed."]}, "run_times": {"this_property": ["r²SCAN single point with band energies, 3 runs (7 atoms, 4×4×4 k-mesh): from 5 s (bands at 1 k-point) to 10 s (bands at 49 k-points) on 4 vCPUs (AMD EPYC), summing to 24 s.", "r²SCAN single point with band energies, 4 runs (7 atoms, 4×4×4 k-mesh): from 8 s (bands at 267 k-points) to 17 s (bands at 320 k-points) on 16 vCPUs, summing to 46 s.", "BoltzTraP2, band interpolation and Boltzmann transport (7 atoms, 5 bands, 633 irreducible k-points): 33 s on 4 vCPUs (Intel Xeon).", "Together these used 16 vCPU-minutes."]}}